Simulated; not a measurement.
{"formula": "AsI3", "space_group": "R-3", "property": "Bader charges", "method": {"name": "r²SCAN+rVV10, with Bader's analysis of the density", "program": "our DFT code", "known_error": "In our tests on over 100 crystals, our DFT code's and VASP's mean charges of an element differed by 0.01 e in the median, and by about 0.3 e at most, in perchlorates, where our DFT code's match a calculation with all the electrons."}, "notes": ["A Bader charge is not an oxidation state: in a salt it's usually smaller, and in an alloy it also counts how the atoms share the space.", "Our own script averages the atoms' charges, and gives any maximum of the density on a bond between two like atoms of a non-metal or metalloid to those atoms.", "The values leave out spin–orbit coupling.", "The remaining notes are on the crystal's structure and ground state.", "In a crystal of molecules, the gap in r²SCAN+rVV10 was typically 35 to 45% narrower than by G₀W₀ in our tests.", "With spin–orbit coupling a gap in r²SCAN+rVV10 is usually too narrow, so it needn't be nearer the real one than the gap without."], "structure": {"cell": {"a": 7.156, "c": 20.42}, "sites": [["As", "6c", 0, 0, 0.1825], ["I", "18f", 0.0055, 0.325, 0.7495]], "relaxed_in": "r²SCAN+rVV10", "starting_structure": "a measured one from the Crystallography Open Database"}, "values": {"mean_charges_e": {"As": 0.63, "I": -0.21}, "mean_basin_volumes_Å3": {"As": 19.0, "I": 43.9}}, "ground_state": {"method": "r²SCAN+rVV10", "program": "our DFT code", "energy_above_hull_meV_per_atom": 0, "magnetic_order": "none"}, "notes_on_the_results": {"notes": ["The remaining notes are on the crystal's structure and ground state.", "Its volume ends 6% smaller than in the measured structure from which it began. The calculation leaves out thermal and zero-point expansion."]}, "run_times": {"this_property": ["Our DFT code, r²SCAN+rVV10 single point with Bader charges (8 atoms, 162 k-points): 27 s on 4 vCPUs (AMD EPYC)."]}}